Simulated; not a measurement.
{"formula": "Ba5Ca2Nb3O15", "space_group": "I4/m", "property": "band gap", "method": {"name": "HSE06, without phonons or spin–orbit coupling", "program": "dft", "known_error": "In our tests HSE06 and r²SCAN disagreed on which magnets are half-metals, as on Co₂MnSi and Co₂FeSi, and we have no test of one spin's gap against measurement."}, "notes": ["HSE06 exaggerates a metal's splitting of the spins, and can make a half-metal of one that really has no such gap, or no moments.", "The calculation keeps the crystal's symmetry, so it could miss a gap that needs orbitals or charges to order, or atoms to pair.", "The remaining notes are on the crystal's structure and ground state.", "Without a U, r²SCAN can turn an insulating oxide or halide with moments into a metal.", "r²SCAN can give a metal moments that are too large, or that the real one lacks, and can choose the wrong order."], "caution": "The crystal's structure or ground state is in some doubt; see the notes after the results.", "structure": {"cell": {"a": 13.368, "c": 8.423}, "sites": [["Ba", "4d", 0, 0.5, 0.25], ["Ba", "16i", 0.1003, 0.1971, 0.2447], ["Ca", "8h", 0.2021, 0.3997, 0], ["Nb", "2a", 0, 0, 0], ["Nb", "2b", 0, 0, 0.5], ["Nb", "8h", 0.0982, 0.6943, 0], ["O", "4e", 0, 0, 0.2469], ["O", "8h", 0.0471, 0.3264, 0], ["O", "8h", 0.0565, 0.8627, 0], ["O", "8h", 0.1264, 0.5554, 0], ["O", "8h", 0.2393, 0.7385, 0], ["O", "8h", 0.3565, 0.4734, 0], ["O", "16i", 0.0963, 0.7093, 0.2313]], "relaxed_in": "r²SCAN", "starting_structure": "a calculated one from the Materials Project"}, "values": {"band_gap_eV": 0.0, "gap_of_one_spin_eV": 4.6, "sizes_of_the_largest_moments_within_atomic_spheres_μB": {"O": 0.21}}, "ground_state": {"method": "r²SCAN", "program": "dft", "energy_above_hull_meV_per_atom": 39, "band_gap_eV": 0.0, "magnetic_order": "ferromagnetic", "kind_of_order_is_decided_in_this_method": false}, "notes_on_the_results": {"notes": ["The bands touch, cross or nearly do, so any gap is under 0.05 eV.", "The band edges aren't followed once the gap has closed, so how far the bands overlap or have crossed is unknown.", "It is a half-metal in HSE06: the majority spin has a gap of 4.60 eV, with the Fermi level about 0.2 eV above the gap's lower edge.", "In r²SCAN it is a half-metal too.", "The remaining notes are on the crystal's structure and ground state.", "The magnetic order is undecided, since the lowest states are too close to rank with confidence.", "The ground state's Fermi level lies about 0.1 eV below a gap of about 3.4 eV, with 2 holes between them for every 50 atoms. A functional without exact exchange, or a high symmetry, can spread out a carrier that the real crystal traps."]}, "run_times": {"this_property": ["HSE06 single point with band energies (50 atoms, 2×2×2 k-mesh, bands at 4 k-points, spin-polarised): 84 s on 32 vCPUs (AMD EPYC).", "PBEsol+U single point (50 atoms, 2×2×2 k-mesh, spin-polarised): 33 s on 4 vCPUs (AMD EPYC).", "HSE06 single point (50 atoms, 2×2×2 k-mesh, spin-polarised): 67 s on 16 vCPUs (AMD EPYC).", "Together these used 65 vCPU-minutes."]}}